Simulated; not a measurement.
{"property": "formation energy and charge levels of a defect in a 2D semiconductor or insulator", "host": "monolayer PdSe₂ (pentagonal)", "formula": "PdSe2", "defect": "Nb on a site of Pd", "symbol": "Nb_Pd", "series": ["Atoms on a site of Pd, in monolayer PdSe₂, with what is put in changing", "Monolayers with Nb on the site of a cation, with the host changing"], "method": "Plane-wave PAW DFT in our DFT code, on a free-standing monolayer that repeats only in its plane, with no symmetry and no vibrations. r²SCAN+rVV10 made 90 rough relaxations in a cell of 48 sites at one k-point, from different sites, remade bonds, random moves and net spins, and from the lowest neutral shapes among 120 relaxations in the learned potential PET-MAD and in another. r²SCAN+rVV10 relaxed the lowest few at each charge in the main cell of 72 sites at Γ, and HSE06, which has no dispersion here, relaxed the lowest few of those, and each charge's shape at the next. r²SCAN+rVV10 also tried HSE06's lowest. rev-vdW-DF2 relaxed only r²SCAN+rVV10's lowest, or failing that HSE06's. Each of these three functionals has its own lattice, which is held. Forces were brought under 0.025 eV/Å. The charges from −2 to +2 were tried. The screened hybrid is a single point on HSE06's structure. It is r²SCAN with a share of exact exchange that follows the sheet's calculated screening, from 7% at short range to 100% at long range. Spin–orbit coupling is only in the values that name it, which are single points with any moment along the normal. Each listed charge's lowest state in the main cell was tested by our DFT code's search for lower electronic states. A charged cell is corrected to a lone defect by our own form of the dielectric-slab correction (after Komsa and others, Phys. Rev. X 4, 031044), with r²SCAN+rVV10's static polarisabilities and the far atoms' potentials.", "lab_check_and_known_error": "This kind missed its lab check for levels, sites and ionisation energies, and passed it for the type of doping. The levels were measured by tunnelling in Mo and W dichalcogenides on substrates, while these sheets are free, and are themselves uncertain by 0.1 to 0.35 eV. With spin–orbit shifts added, HSE06's one-electron levels missed 21 measured depths by 0.30 eV on average (14% of the gap, against a mark of 10%), mostly by being shallower, and ordered 87% of clearly different pairs rightly. Its charge transition levels missed 12 by 0.29 eV (15%), the screened hybrid's by 0.27 (14%), and both ordered only 55% rightly. HSE06 had the measured type of doping in 24 of 26 cases, and the site, shape or spin in 10 of 14, some of them measured on thicker crystals, and two hosts' ionisation energies missed by 3% on average. Before doubtful measurements were set aside those were 25 of 29, 10 of 15 and, for three hosts, 6%. No formation energy was checked against a measurement. In r²SCAN+rVV10, and mostly in Mo and W dichalcogenides, a cell about twice as large moved formation energies and levels by 0.02 eV on average (under 1% of the mean energy or gap), though a shallow carrier's can move by 0.2. In that functional VASP repeated 49 formation energies to 0.02 eV on average (0.7% of their mean size), and 99 levels to under 0.01 eV (0.3% of the gap). In 59 cases from across this kind, a search with three times the starts found an HSE06 state that was over 0.1 eV lower (4% of a typical gap) at 10 of 195 charges, by up to 0.85 eV, though at none in a Mo or W dichalcogenide.", "definitions": "A defect counts as named while its guests stay near their sites and no other atom leaves its own by most of a bond. Other defects of the same atoms, such as swaps, weren't searched in full. Charge transition levels are thermodynamic, between the lowest shapes and spins found at each charge, and include the weakly screened energy of charging a sheet in vacuum. Of the band gaps, only the screened hybrid's and G₀W₀'s have that energy too, so a level just beyond another method's edge (a negative depth) can be inside a free sheet's gap. The screened hybrid's depths can be a few tenths of an eV too large, as its gap is mostly wider than G₀W₀'s and lacks spin–orbit coupling. A substrate or a dielectric would narrow the gap, and make donors and acceptors shallower. A carrier spreads over the cell if its mean weight on the outer half of the atoms is over 60% of that on all. A charge that is only such a carrier isn't counted, and a method that doesn't hold a charge has no value for its levels. A defect that is positive at mid-gap acts as a donor, and one that is negative as an acceptor, while a neutral one may still be a deep trap. There two charges are given where a level lies within 0.1 eV, and a neutral defect's spread carrier counts as given up. The screening length is 2π times the in-plane polarisability. One-electron levels are Kohn–Sham eigenvalues above that method's valence band, aligned by the far atoms with no charge correction. They're among the ten bands on either side of the last filled one, less those that spread over the cell. Without spin or spin–orbit coupling each holds two electrons. HSE06's solid reservoirs have r²SCAN+rVV10's cells, which are scaled to its own minimum unless they hold layers, chains or molecules. In a limit that is rich in one of the host's elements, the monolayer sets the other's, and no further compound is considered. A method in which the monolayer is unstable against its elements has no such limits. Heights count from the bent sheet, and nearest atoms are in Å from the defect's middle, with z along the normal. Moments are Hirshfeld's. A small v is a vacancy.", "notes": ["HSE06 suits metals poorly, so its formation energies that rest on metallic Pd are less sure, though the levels don't rest on that. In HSE06, r²SCAN+rVV10 and rev-vdW-DF2 that metal has a cohesion of about 3.0, 4.4 and 4.0 eV an atom.", "Nb_Pd(-1) is counted, in r²SCAN+rVV10 and the runs that start from it, with a net spin of 0 μB and another shape. There: One Se lies 1.11 Å outwards and 0.42 Å sideways from a site of Se, with 1 Nb at 2.38 Å and 1 Pd at 2.47 Å. From it, that site's other neighbours are 1 Se at 3.61 Å. One Nb lies 0.28 Å along the normal and 1.10 Å sideways from a site of Pd, with 5 Se at 2.36, 2.38, 2.51, 2.82 and 2.99 Å and 1 Pd at 3.18 Å. Those two sites are 2.45 Å apart. Of the host's atoms, these have drawn apart: Se–Se from 2.39 to 3.31 Å. The sheet bends by 0.4 Å across the cell.", "Nb_Pd(-2) bends or strains the whole cell, so its energy depends on the cell's size.", "In r²SCAN+rVV10 the level to the charge +2 lies well inside the valence band, and isn't listed.", "In HSE06 the charge -1 is stable over less than 0.15 eV, which is within the method's error."], "host_values": {"lattice_constants_Å": {"HSE06": [5.681, 5.846], "r²SCAN+rVV10": [5.642, 5.846], "rev-vdW-DF2": [5.678, 5.882]}, "bonds_in_HSE06_Å": {"Se–Se": [2.37], "Pd–Se": [2.43, 2.44]}, "band_gap_eV": {"HSE06": 2.21, "screened hybrid": 2.8, "r²SCAN+rVV10": 1.61, "rev-vdW-DF2": 1.39, "r²SCAN+rVV10 with spin–orbit coupling": 1.6, "G₀W₀ from r²SCAN, on HSE06's structure": 2.54}, "valence_band_from_the_vacuum_eV": {"HSE06": -5.97, "screened hybrid": -6.3, "r²SCAN+rVV10": -5.61, "rev-vdW-DF2": -5.6, "r²SCAN+rVV10 with spin–orbit coupling": -5.61}, "static_screening_length_in_r²SCAN+rVV10_Å": 28.5, "formation_energy_eV_per_formula_unit": {"HSE06": -1.3, "r²SCAN+rVV10": -0.51, "rev-vdW-DF2": -0.38}}, "formation_energy_when_neutral_eV": {"from bcc Nb and fcc Pd": {"HSE06": 0.86, "r²SCAN+rVV10": 0.27, "rev-vdW-DF2": 0.48}, "on the two limits": "They are lower bounds, since a guest's own compounds with the host's elements may form first, which can raise them by several eV.", "Se-rich, with Nb from bcc Nb": {"HSE06": -0.44, "r²SCAN+rVV10": -0.23, "rev-vdW-DF2": 0.1}, "Pd-rich, with Nb from bcc Nb": {"HSE06": 0.86, "r²SCAN+rVV10": 0.27, "rev-vdW-DF2": 0.48}}, "charge_with_the_Fermi_level_at_mid_gap": {"HSE06": "0", "screened hybrid": "0", "r²SCAN+rVV10": "0", "rev-vdW-DF2": "0"}, "charges_stable_within_the_gap": {"HSE06": [1, 0, -1], "screened hybrid": [1, 0, -1]}, "charge_transition_levels": [{"transition": "(+1/0)", "from_the_vacuum_eV": {"HSE06": -5.51, "screened hybrid": -5.54, "r²SCAN+rVV10": -5.42, "rev-vdW-DF2": -5.42, "r²SCAN+rVV10 with spin–orbit coupling": -5.41}, "above_the_valence_band_eV": {"HSE06": 0.46, "screened hybrid": 0.76, "r²SCAN+rVV10": 0.2, "rev-vdW-DF2": 0.18, "r²SCAN+rVV10 with spin–orbit coupling": 0.19}, "below_the_conduction_band_eV": {"HSE06": 1.75, "screened hybrid": 2.04, "r²SCAN+rVV10": 1.41, "rev-vdW-DF2": 1.21, "r²SCAN+rVV10 with spin–orbit coupling": 1.41}}, {"transition": "(0/-1)", "caution": "Some of these results are doubtful; see the notes after them.", "from_the_vacuum_eV": {"HSE06": -3.81, "screened hybrid": -3.9, "r²SCAN+rVV10": -4.22, "rev-vdW-DF2": -4.41, "r²SCAN+rVV10 with spin–orbit coupling": -4.22}, "above_the_valence_band_eV": {"HSE06": 2.16, "screened hybrid": 2.4, "r²SCAN+rVV10": 1.39, "rev-vdW-DF2": 1.19, "r²SCAN+rVV10 with spin–orbit coupling": 1.39}, "below_the_conduction_band_eV": {"HSE06": 0.05, "screened hybrid": 0.41, "r²SCAN+rVV10": 0.22, "rev-vdW-DF2": 0.2, "r²SCAN+rVV10 with spin–orbit coupling": 0.21}, "notes_on_the_results": {"caution": ["At the charge -1, r²SCAN+rVV10 has another shape or spin than HSE06, and rev-vdW-DF2 starts from that. At the charge -1 the same atoms were 0.3 eV lower as another defect, in HSE06, which isn't counted."]}}, {"transition": "(-1/-2)", "caution": "Some of these results are doubtful; see the notes after them.", "from_the_vacuum_eV": {"HSE06": -3.2, "screened hybrid": -3.33, "r²SCAN+rVV10": -3.04, "rev-vdW-DF2": -3.17, "r²SCAN+rVV10 with spin–orbit coupling": -3.05}, "above_the_valence_band_eV": {"HSE06": 2.77, "screened hybrid": 2.97, "r²SCAN+rVV10": 2.57, "rev-vdW-DF2": 2.43, "r²SCAN+rVV10 with spin–orbit coupling": 2.55}, "below_the_conduction_band_eV": {"HSE06": -0.56, "screened hybrid": -0.17, "r²SCAN+rVV10": -0.96, "rev-vdW-DF2": -1.04, "r²SCAN+rVV10 with spin–orbit coupling": -0.95}, "notes_on_the_results": {"caution": ["At the charge -1, r²SCAN+rVV10 has another shape or spin than HSE06, and rev-vdW-DF2 starts from that. At the charge -1 the same atoms were 0.3 eV lower as another defect, in HSE06, which isn't counted."]}}], "agreement_of_the_methods": "HSE06, r²SCAN+rVV10 and rev-vdW-DF2 agree on the sign of the formation energy from the elements, and span 0.59 eV, or 69% of the largest. HSE06, screened hybrid, r²SCAN+rVV10 and rev-vdW-DF2 agree on its charge at mid-gap. From the vacuum, the 4 functionals' (+1/0) levels span 0.12 eV, or 5% of HSE06's gap. From the vacuum, the 4 functionals' (0/-1) levels span 0.60 eV, or 27% of HSE06's gap. From the vacuum, the 4 functionals' (-1/-2) levels span 0.29 eV, or 13% of HSE06's gap.", "states": [{"charge": 1, "method": "HSE06", "net_spin_μB": 0, "structure": "One Se lies 1.18 Å outwards and 0.51 Å sideways from a site of Se, with 1 Nb at 2.30 Å and 1 Pd at 2.63 Å. From it, that site's other neighbours are 1 Se at 3.65 Å. One Nb lies 0.05 Å along the normal and 0.96 Å sideways from a site of Pd, with 5 Se at 2.30, 2.50, 2.56, 2.70 and 2.95 Å and 2 Pd at 3.39 and 3.44 Å. Those two sites are 2.44 Å apart. The sheet bends by 0.4 Å across the cell.", "Bader_charges_e": ["Se -0.42", "Nb +1.66"], "one_electron_levels_in_the_gap_eV": {"HSE06": ["1.29: empty, 45% on Se, 36% on Nb, 19% on Pd", "1.67: empty, 48% on Se, 30% on Pd, 22% on Nb", "1.85: empty, 52% on Se, 26% on Nb, 22% on Pd", "2.01: empty, 58% on Se, 32% on Pd, 10% on Nb", "2.10: empty, 59% on Se, 37% on Pd"], "r²SCAN+rVV10 with spin–orbit coupling": ["0.75 (×2): empty", "1.12 (×2): empty", "1.29 (×2): empty", "1.42 (×2): empty", "1.48 (×2): empty"]}, "charge_correction_eV": 0.65, "nearest_atoms": ["Se 0.14 0.43 -2.12", "Nb -0.70 -0.58 -0.24", "Se -3.48 -1.25 0.46", "Se 1.45 -1.16 0.89", "Pd 1.04 2.37 -0.60", "Se -2.00 1.65 0.55", "Se -0.97 -2.91 -1.29", "Se -1.19 3.21 -1.04", "Se 3.20 1.75 0.39", "Pd 1.10 -3.45 -0.10", "Pd 3.83 -0.53 0.03", "Se -4.98 0.19 -0.71", "Se -2.17 -4.12 0.39"]}, {"charge": 0, "method": "HSE06", "net_spin_μB": 1, "structure": "One Se lies 1.05 Å outwards and 0.40 Å sideways from a site of Se, with 1 Nb at 2.35 Å and 1 Pd at 2.49 Å. From it, that site's other neighbours are 1 Se at 3.58 Å. One Nb lies 0.98 Å sideways from a site of Pd, with 5 Se at 2.35, 2.52, 2.54, 2.74 and 3.01 Å and 2 Pd at 3.39 and 3.59 Å. Those two sites are 2.44 Å apart. The sheet bends by 0.5 Å across the cell.", "largest_moments_μB": ["Nb 0.75", "Se 0.07", "Pd 0.06"], "Bader_charges_e": ["Se -0.49", "Nb +1.56"], "one_electron_levels_in_the_gap_eV": {"HSE06": ["0.55: up, filled, 47% on Se, 38% on Nb, 15% on Pd", "1.92: up, empty, 51% on Se, 34% on Pd, 14% on Nb", "1.89: down, empty, 56% on Se, 25% on Pd, 18% on Nb", "2.00: down, empty, 50% on Se, 39% on Pd, 11% on Nb"], "r²SCAN+rVV10 with spin–orbit coupling": ["0.52: filled", "1.19: empty", "1.31: empty", "1.37: empty", "1.49: empty"]}, "nearest_atoms": ["Se 0.52 0.56 -2.03", "Nb -0.52 -0.56 -0.24", "Se -3.36 -1.19 0.51", "Se -1.84 1.75 0.42", "Se 1.68 -1.16 0.88", "Pd 1.24 2.54 -0.71", "Se -0.81 -2.85 -1.25", "Se 3.32 1.80 0.34", "Se -1.01 3.29 -1.19", "Pd 1.29 -3.42 -0.10", "Pd 4.00 -0.47 0.00", "Se -4.83 0.22 -0.73", "Se -2.00 -4.07 0.45"]}, {"charge": -1, "method": "HSE06", "net_spin_μB": 2, "structure": "One Se lies 1.06 Å outwards and 0.41 Å sideways from a site of Se, with 1 Nb at 2.37 Å and 1 Pd at 2.48 Å. From it, that site's other neighbours are 1 Se at 3.58 Å. One Nb lies 0.05 Å along the normal and 1.01 Å sideways from a site of Pd, with 5 Se at 2.37, 2.50 (×2), 2.79 and 3.07 Å and 1 Pd at 3.16 Å. Those two sites are 2.44 Å apart. The sheet bends by 0.5 Å across the cell.", "largest_moments_μB": ["Nb 0.83", "Pd 0.30", "Se 0.11", "Pd 0.10", "Se 0.08", "Se 0.08", "Pd 0.06"], "Bader_charges_e": ["Se -0.53", "Nb +1.54"], "one_electron_levels_in_the_gap_eV": {"HSE06": ["0.01: up, filled, 74% on Se, 23% on Pd", "0.10: up, filled, 70% on Se, 28% on Pd", "0.75: up, filled, 45% on Se, 38% on Nb, 17% on Pd", "1.48: up, filled, 57% on Se, 33% on Pd, 10% on Nb", "2.10: up, empty, 54% on Se, 38% on Pd, 8% on Nb", "0.05: down, filled, 78% on Se, 20% on Pd", "0.14: down, filled, 69% on Se, 29% on Pd", "2.01: down, empty, 55% on Se, 30% on Pd, 15% on Nb"], "r²SCAN+rVV10 with spin–orbit coupling": ["0.20 (×2): filled", "0.70 (×2): filled", "1.34 (×2): empty"]}, "charge_correction_eV": 0.68, "nearest_atoms": ["Se 0.51 0.60 -2.07", "Nb -0.51 -0.60 -0.29", "Se -3.40 -1.19 0.55", "Se -1.85 1.75 0.37", "Se 1.62 -1.00 0.93", "Pd 1.23 2.58 -0.76", "Se -0.85 -2.79 -1.46", "Pd 1.21 -3.25 -0.10", "Se 3.29 1.82 0.29", "Se -1.03 3.31 -1.23", "Pd 3.98 -0.44 0.00", "Se -4.84 0.22 -0.70", "Se -2.00 -4.01 0.30"]}, {"charge": -2, "method": "HSE06", "net_spin_μB": 1, "structure": "One Se lies 1.19 Å outwards and 0.53 Å sideways from a site of Se, with 1 Nb at 2.40 Å and 1 Pd at 2.47 Å. From it, that site's other neighbours are 1 Se at 3.60 Å. One Se lies 1.16 Å outwards and 0.43 Å sideways from a site of Se, with 1 Nb at 2.36 Å and 1 Pd at 2.48 Å. From it, that site's other neighbours are 1 Se at 3.73 Å. One Nb lies 0.48 Å along the normal and 1.10 Å sideways from a site of Pd, with 5 Se at 2.36, 2.40, 2.49, 2.92 and 2.96 Å and 1 Pd at 3.14 Å. The sheet bends by 0.6 Å across the cell.", "largest_moments_μB": ["Nb 0.47", "Pd 0.16", "Pd 0.08"], "Bader_charges_e": ["Se -0.57", "Se -0.54", "Nb +1.61"], "one_electron_levels_in_the_gap_eV": {"HSE06": ["0.16: up, filled, 70% on Se, 26% on Pd", "0.37: up, filled, 80% on Se, 18% on Pd", "0.80: up, filled, 73% on Se, 19% on Pd, 7% on Nb", "1.47: up, filled, 51% on Se, 26% on Pd, 24% on Nb", "0.19: down, filled, 71% on Se, 26% on Pd", "0.38: down, filled, 80% on Se, 18% on Pd", "0.87: down, filled, 79% on Se, 18% on Pd"], "r²SCAN+rVV10 with spin–orbit coupling": ["0.12: filled", "0.16: filled", "0.28 (×2): filled", "0.69 (×2): filled", "1.26: filled", "1.49: empty"]}, "charge_correction_eV": 2.79, "nearest_atoms": ["Se 0.79 1.34 -2.33", "Se -0.24 -2.16 -1.97", "Nb -0.22 -0.14 -0.74", "Se -2.91 -0.70 0.24", "Se 1.85 -0.46 0.61", "Se -1.63 2.31 0.13", "Pd 1.45 -2.75 -0.25", "Pd 1.47 3.23 -0.89", "Se -1.98 -3.52 1.04", "Se 3.52 2.40 0.11", "Se -0.80 3.94 -1.38", "Se 0.80 -5.02 -0.81", "Pd 4.23 0.14 -0.20", "Se -4.53 0.75 -0.86", "Pd -4.02 -2.85 -0.05"]}], "lowest_neutral_shapes_of_the_search": [{"method": "r²SCAN+rVV10, roughly, in the small cell", "above_the_lowest_eV": 0.0, "net_spin_μB": 1, "structure": "One Se lies 1.06 Å outwards and 0.39 Å sideways from a site of Se, with 1 Nb at 2.36 Å and 1 Pd at 2.49 Å. From it, that site's other neighbours are 1 Se at 3.62 Å. One Nb lies 0.05 Å along the normal and 0.99 Å sideways from a site of Pd, with 5 Se at 2.36, 2.50, 2.53, 2.74 and 3.02 Å and 2 Pd at 3.35 and 3.57 Å. Those two sites are 2.45 Å apart. The sheet bends by 0.4 Å across the cell."}, {"method": "r²SCAN+rVV10, roughly, in the small cell", "above_the_lowest_eV": 0.57, "net_spin_μB": 1, "structure": "One Se lies 0.26 Å inwards and 1.00 Å sideways from a site of Se, with 1 Se at 2.41 Å and 2 Pd at 2.47 Å. One Se lies 1.21 Å outwards and 0.22 Å sideways from a site of Se, with 1 Nb at 2.33 Å and 1 Pd at 2.64 Å. From it, that site's other neighbours are 1 Se at 3.67 Å. One Se lies 0.47 Å outwards and 1.19 Å sideways from a site of Se, with 1 Se at 2.41 Å, 1 Pd at 2.48 Å and 1 Nb at 2.53 Å. From it, that site's other neighbours are 1 Pd at 3.80 Å. One Nb lies 0.06 Å along the normal and 1.23 Å sideways from a site of Pd, with 5 Se at 2.33, 2.53, 2.56, 2.67 and 3.12 Å and 2 Pd at 3.03 and 3.30 Å. The sheet bends by 0.2 Å across the cell."}, {"method": "r²SCAN+rVV10, roughly, in the small cell", "above_the_lowest_eV": 0.69, "net_spin_μB": 1, "structure": "One Se lies 1.27 Å outwards and 0.39 Å sideways from a site of Se, with 1 Nb at 2.35 Å and 1 Pd at 2.60 Å. From it, that site's other neighbours are 1 Se at 3.57 Å. One Nb lies 0.15 Å along the normal and 0.93 Å sideways from a site of Pd, with 5 Se at 2.35, 2.65, 2.71 (×2) and 2.92 Å and 2 Pd at 3.23 and 3.62 Å. Those two sites are 2.43 Å apart. The sheet bends by 0.5 Å across the cell."}, {"method": "r²SCAN+rVV10, roughly, in the small cell", "above_the_lowest_eV": 1.17, "net_spin_μB": 3, "structure": "One Nb lies 0.38 Å along the normal and 0.43 Å sideways from a site of Pd, with 5 Se at 2.56 (×2), 2.62, 2.67 and 2.91 Å. The sheet bends by 0.3 Å across the cell."}], "run_times": ["r²SCAN+rVV10 single point in our DFT code (48 atoms): 26 s on 4 vCPUs (AMD EPYC).", "r²SCAN+rVV10 rough relaxations of the search, up to eight in turn, in our DFT code, 21 runs (48 atoms): 113 to 1,801 s each on 4 vCPUs (AMD EPYC 9755).", "relaxations with a learned potential, and not DFT (48 atoms): 3 s on one shared H100.", "relaxations with the learned potential PET-MAD, and not DFT (48 atoms): 114 s on 16 vCPUs (Intel Xeon).", "r²SCAN+rVV10 single point in our DFT code, 6 runs (72 atoms): 30 to 125 s each on 16 vCPUs (AMD EPYC, AMD EPYC 9755).", "r²SCAN+rVV10 relaxation in our DFT code, 11 runs (72 atoms): 130 to 428 s each on 16 vCPUs (AMD EPYC 9755, Intel Xeon 6975P-C, Intel Xeon Platinum 8488C).", "HSE06 single point in our DFT code (72 atoms): 16 s on one H200.", "HSE06 relaxation in our DFT code, 13 runs (72 atoms): 13 to 35 s each on one H100.", "HSE06 search for a lower electronic state in our DFT code, 4 runs (72 atoms): 32 to 43 s each on one H100.", "r²SCAN+rVV10 search for a lower electronic state in our DFT code, 4 runs (72 atoms): 258 to 539 s each on 16 vCPUs (AMD EPYC 9755).", "screened hybrid single point in our DFT code (72 atoms): 26 s on one H200.", "screened hybrid single point with a search for a lower electronic state in our DFT code, 4 runs (72 atoms): 43 to 90 s each on one H100.", "rev-vdW-DF2 single point in our DFT code (72 atoms): 23 s on 16 vCPUs (AMD EPYC).", "rev-vdW-DF2 relaxation with a search for a lower electronic state in our DFT code, 4 runs (72 atoms): 66 to 248 s each on 16 vCPUs (AMD EPYC 9755, Intel Xeon 6975P-C).", "r²SCAN+rVV10 spin–orbit single point in our DFT code (72 atoms): 11 s on one H200.", "r²SCAN+rVV10 spin–orbit single point with a search for a lower electronic state in our DFT code, 4 runs (72 atoms): 17 to 43 s each on one H100."]}